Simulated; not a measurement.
{"formula": "OsAl2", "space_group": "I4/mmm", "property": "relaxed structure and ground state", "method": {"name": "BLYP", "program": "dft", "in_general": "The crystal is relaxed with density functional theory in a plane-wave PAW code, using BLYP, a GGA functional, with spin. DFT starts from a learned potential's guess (PET-MAD or PET-OMat) where that lies near the starting structure, and from the starting structure too where the guess goes far. A few collinear magnetic orders are tried wherever a moment survives, and the relaxation keeps the starting symmetry unless such an order lowers it. All this is at 0 K, for perfectly ordered crystals, without zero-point energy, spin–orbit coupling, a Hubbard U or long-range dispersion forces."}, "values": {"volume_Å3_per_atom": 14.51, "density_g_per_cm3": 9.31, "formation_energy_eV_per_atom": -0.591, "band_gap_eV": 0.24, "least_direct_gap_eV": 1.07, "magnetic_order": "none"}, "structure": {"cell": {"a": 3.227, "c": 8.362}, "sites": [["Os", "2a", 0, 0, 0], ["Al", "4e", 0, 0, 0.3384]], "relaxed_in": "BLYP", "starting_structure": "a calculated one from the Materials Project", "before_relaxation": {"space_group": "I4/mmm", "cell": {"a": 3.155, "c": 8.303}, "sites": [["Os", "2a", 0, 0, 0], ["Al", "4e", 0, 0, 0.3387]]}}, "notes_on_the_results": {"notes": ["Relaxed OsAl₂: space group I4/mmm, 3 atoms in the primitive cell, 14.51 Å³ per atom, 9.31 g/cm³", "Neighbours: Os has 10 Al (8 at 2.65 and 2 at 2.83 Å). Al has 5 Os (4 at 2.65 and 1 at 2.83 Å) and 5 Al (1 at 2.70 and 4 at 2.72 Å). The shortest Os–Os distance is 3.23 Å.", "Formation energy: −0.591 eV per atom, from hcp Os (space group P6_3/mmc) and fcc Al (space group Fm-3m).", "Magnetism: no moments survive from a start with parallel spins.", "Band gap (BLYP): 0.24 eV, indirect, from a point near k = (0.21, 0.21, 0) to a point near k = (0.33, 0.33, 1). The least direct gap is 1.07 eV, at a point near k = (0.5, 0.34, 0.5). Here k is in the reciprocal axes of the conventional cell."]}, "run_times": {"this_calculation": ["BLYP single point, 5 runs (3 atoms): from 4 s (243 k-points, spin-polarised, light settings) to 6 s (1,024 k-points) on 4 vCPUs (Intel Xeon), summing to 24 s.", "BLYP relaxation (3 atoms, 512 k-points, 6 steps): 6 s on 4 vCPUs (Intel Xeon).", "BLYP single point with band energies, 3 runs (3 atoms, 512 k-points): from 5 s (bands at 77 k-points) to 7 s (bands at 286 k-points) on 4 vCPUs (Intel Xeon), summing to 17 s.", "Together these used 3.1 vCPU-minutes."]}}